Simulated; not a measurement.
{"formula": "Te", "space_group": "P3_121", "property": "relaxed structure and ground state", "method": {"name": "rVV10", "program": "VASP 6.6.1", "in_general": "The crystal is relaxed with density functional theory in VASP, a plane-wave PAW code, using rVV10, a nonlocal van der Waals functional, with spin. DFT starts from a learned potential's guess (PET-MAD or PET-OMat) where that lies near the starting structure, and from the starting structure too where the guess goes far. A few collinear magnetic orders are tried wherever a moment survives, and the relaxation keeps the starting symmetry unless such an order lowers it. All this is at 0 K, for perfectly ordered crystals, without zero-point energy, spin–orbit coupling or a Hubbard U. VASP gives the energies, forces and stresses, and our own optimiser moves the atoms and the cell, with the stress corrected for the finite cutoff.", "caveats": ["Spin–orbit coupling, which is left out, may narrow or close this gap. In our tests on 257 tellurides, pooled over methods from PBE and r²SCAN to hybrids and G₀W₀, it took 0.2 eV off the gap in the median, and up to 0.6."]}, "structure": {"cell": {"a": 4.529, "c": 6.032}, "sites": [["Te", "3a", 0.2734, 0, "1/3"]], "relaxed_in": "rVV10", "starting_structure": "a measured one from the Crystallography Open Database", "before_relaxation": {"space_group": "P3_121", "cell": {"a": 4.457, "c": 5.929}, "sites": [["Te", "3a", 0.2633, 0, "1/3"]]}}, "values": {"volume_Å3_per_atom": 35.72, "density_g_per_cm3": 5.93, "formation_energy_eV_per_atom": 0.0, "band_gap_eV": 0.12, "least_direct_gap_eV": 0.14, "magnetic_order": "none"}, "measured": ["Measured at an unlisted temperature: a = 4.457 Å and c = 5.929 Å (Cherin and Unger, Acta Crystallographica 23, 670, 1967; COD 2310839). The relaxed volume is 5.0% larger. In the measured cell, the relaxed fractional coordinates put every atom within 0.05 Å of its measured place."], "notes_on_the_results": {"notes": ["Relaxed Te: space group P3_121, 3 atoms in the primitive cell, 35.72 Å³ per atom, 5.93 g/cm³", "Neighbours: Te has 2 Te at 2.94 Å (102° apart).", "The strongest bonds, judged by their lengths, form chains, and the shortest contact between those is Te–Te at 3.51 Å.", "Formation energy: 0.000 eV per atom, from trigonal Te (space group P3_121).", "Magnetism: no moments survive from a start with parallel spins.", "Band gap (rVV10): 0.12 eV, indirect, from a point near k = (0.33, 0.33, 0.47) to H. At their nearest, the two edges' k-points lie 0.03 Å⁻¹ apart. The least direct gap is 0.14 eV, at a point near k = (0.33, 0.33, 0.49). Spin–orbit coupling, which is left out, may narrow or close this gap. In our tests on 257 tellurides, pooled over methods from PBE and r²SCAN to hybrids and G₀W₀, it took 0.2 eV off the gap in the median, and up to 0.6. Here k is in the reciprocal axes of the conventional cell."]}, "run_times": {"this_calculation": ["VASP, rVV10 single point (3 atoms, 48 k-points, spin-polarised, light settings): 9 s on 16 vCPUs (AMD EPYC).", "The learned potential PET-OMat, finite-difference Hessian to precondition DFT's relaxation, 2 runs (3 atoms): 17 to 18 s each on 4 vCPUs (AMD EPYC).", "VASP, rVV10 relaxation, 2 runs (3 atoms): 39 s (100 k-points, 5 steps) and 53 s (240 k-points, 4 steps) on 16 vCPUs (AMD EPYC).", "VASP, rVV10 single point with band energies (3 atoms, 240 k-points, bands at 159 k-points): 27 s on 16 vCPUs (AMD EPYC).", "Together these used 36 vCPU-minutes."]}}